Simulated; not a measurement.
{"formula": "Ca2NbN3", "space_group": "C2/c", "property": "vacancy", "of": {"defect": "Nb vacancy", "charge": 0}, "method": {"name": "r²SCAN supercell, relaxed in a fixed cell", "program": "dft", "known_error": "In 25 pure metals the vacancy's energy was 0.3 eV from the measured one on average and up to 1.1 eV off, and five vacancies other than O's in compounds with a gap were 0.2 to 1.1 eV too low; no alloy or metallic compound was checked, and of magnetic compounds only two oxides, whose O vacancies were 0.3 and 0.9 eV too high."}, "notes": ["It is in a supercell of 72 atoms that repeats every 10.3 Å.", "In the compound the chemical potential of Nb is at most its element's, and wherever it is lower, the vacancy costs less by as much.", "Only the neutral defect was calculated, though in a crystal with a gap a charged one may cost less.", "The remaining notes are on the crystal's structure and ground state.", "The gap in r²SCAN is typically 20 to 30% too narrow, by our tests."], "caution": "The crystal's structure or ground state is in some doubt; see the notes after the results.", "values": {"formation_energy_with_its_atom_put_in_its_element_eV": 8.69, "the_same_with_no_atom_moved_eV": 14.34, "element_as": "bcc Nb (space group Im-3m)", "change_of_net_moment_muB": 1.0}, "structure": {"cell": {"a": 10.343, "b": 6.724, "c": 5.949, "beta": 116.94}, "sites": [["Ca", "8f", 0.1672, 0.0837, 0.0798], ["Nb", "4e", 0, 0.4195, 0.25], ["N", "4e", 0, 0.1332, 0.25], ["N", "8f", 0.1416, 0.4385, 0.0617]], "relaxed_in": "r²SCAN", "starting_structure": "a guess, made by putting other elements into another crystal's structure, and relaxing or resizing it with learned potentials"}, "ground_state": {"method": "r²SCAN", "program": "dft", "energy_above_hull_meV_per_atom": 17, "magnetic_order": "none"}, "notes_on_the_results": {"notes": ["Relaxing moves the nearest atoms: 5 N by between 0.55 Å inwards and 0.36 Å outwards. That counts only the distance from the site, and the whole move is up to 2.12 Å. The distances that shorten by 0.4 Å or more, to under 3.6 Å, are 1 N–N from 3.38 to 1.19 Å, 1 Ca–N from 4.39 to 2.53 Å, 1 Ca–N from 4.34 to 2.76 Å, 1 Ca–N from 4.34 to 3.24 Å, 1 N–N from 3.09 to 2.65 Å, 1 N–N from 4.96 to 3.34 Å and 1 more, which may include new bonds.", "The crystal's gap in r²SCAN is 1.44 eV, and the vacancy leaves 1.0 electrons in it, about 0.3 eV above the valence band. Its empty levels lie down to about 0.2 eV under the conduction band.", "A learned potential (PET-OMat) gave DFT its first guess. It also pushed the atoms around this vacancy to look for other minima, and the lowest that it reached in that way led DFT to the form that counts. Such a search can miss a still lower one. Nine further starting structures for DFT had a new bond or two between the vacancy's anions, or one anion moved into the empty site. Those gave no clearly lower form. Also relaxed: the same site from a starting structure with an anion in the empty site, 0.74 eV higher (its largest move is N's 2.23 Å, its shortest new contact is N–N at 1.26 Å and its highest filled level lies about 0.9 eV above the valence band); the same site from a starting structure with an anion in the empty site, 1.10 eV higher (its largest move is N's 2.15 Å, its shortest new contact is N–N at 1.30 Å and its highest filled level lies about 0.5 eV above the valence band); the same site from a starting structure with bonded anions, 2.00 eV higher (its largest move is N's 1.00 Å and its shortest new contact is N–N at 1.19 Å); the same site from a starting structure with bonded anions, 2.59 eV higher; the same site from a starting structure with bonded anions, 2.83 eV higher; the same site from the undistorted crystal, 3.69 eV higher; the same site from a starting structure with bonded anions, 4.12 eV higher.", "The remaining notes are on the crystal's structure and ground state.", "The crystal lies 17 meV per atom above another structure of this formula, one from our own calculations in space group Cc."]}, "run_times": {"this_property": ["The learned potential PET-OMat, relaxations of a supercell with a vacancy (71 atoms, 1 defect position): 80 s on 16 vCPUs (AMD EPYC).", "r²SCAN relaxation in a fixed cell, 24 runs (5 k-points): from 22 s (72 atoms, 6 steps) to 4.1 min (71 atoms, spin-polarised, 33 steps) on 16 vCPUs (AMD EPYC), summing to 25 min.", "r²SCAN single point, 24 runs: from 26 s (71 atoms, 5 k-points, spin-polarised) to 1.8 min (71 atoms, 20 k-points, spin-polarised) on 16 vCPUs (AMD EPYC), summing to 15 min.", "r²SCAN single point, 2 runs (12 atoms): 6 s (30 k-points) and 11 s (120 k-points) on 4 vCPUs (AMD EPYC).", "Together these used 11 vCPU-hours.", "Its runs, timed or not, include those on the perfect crystal, but not any shared ones behind its element's energy."]}}